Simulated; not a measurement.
{"formula": "Cs3Br2F", "space_group": "Cmcm", "property": "band gap", "method": {"name": "HSE06, without phonons or spin–orbit coupling, but for the values that name the coupling", "program": "dft"}, "notes": ["Coordinates of k are in the reciprocal axes of the conventional cell."], "values": {"band_gap_eV": 5.06, "gap_type": "direct", "valence_top_at": "Γ", "conduction_bottom_at": "Γ", "least_direct_gap_eV": 5.06, "band_gap_with_spin_orbit_eV": 4.99}, "structure": {"cell": {"a": 4.566, "b": 24.963, "c": 8.174}, "sites": [["Cs", "4c", 0, 0.2171, 0.25], ["Cs", "8f", 0, 0.4175, 0.0111], ["Br", "4c", 0, 0.0065, 0.25], ["Br", "4c", 0, 0.8303, 0.25], ["F", "4c", 0, 0.6535, 0.25]], "relaxed_in": "r²SCAN+rVV10", "starting_structure": "a calculated one from the Alexandria database"}, "ground_state": {"method": "r²SCAN+rVV10", "program": "dft", "energy_above_hull_meV_per_atom": 49, "band_gap_eV": 4.37, "magnetic_order": "none"}, "notes_on_the_results": {"notes": ["The valence bands are as high at the zone-boundary point k = (0, 1, 0), to within 0.01 eV.", "The gap with spin–orbit coupling is HSE06's, less the 0.07 eV that the coupling takes from the gap in r²SCAN on this structure."], "on_the_method": {"known_error": "In our tests on ten ionic halides to which it gave 4 to 6 eV, HSE06 was 1.1 to 2.6 eV narrower than the measured band gap."}}, "run_times": {"this_property": ["HSE06 single point with band energies (12 atoms, 36 k-points, bands at 3 k-points): 15 s on 32 vCPUs (Intel Xeon).", "r²SCAN single point, 2 runs (12 atoms): 11 s (20 k-points) and 18 s (135 k-points) on 4 vCPUs (Intel Xeon).", "r²SCAN single point with band energies (12 atoms, 20 k-points, bands at 64 k-points): 10 s on 16 vCPUs (Intel Xeon).", "r²SCAN single point with band energies (12 atoms, 20 k-points, bands at 5 k-points): 8 s on 4 vCPUs (Intel Xeon).", "r²SCAN+SOC single point with band energies (12 atoms, 20 k-points, with a search for the band edges over many further k-points): 20 s on 16 vCPUs (Intel Xeon).", "Together these used 18 vCPU-minutes.", "Of these, the runs added for a study of the band edges with spin–orbit coupling (methods run: r²SCAN, r²SCAN+SOC) used 10 vCPU-minutes.", "A calculation may also rest on runs that weren't added for it."]}}